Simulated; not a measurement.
{"formula": "Y4IrGe3", "space_group": "Pmm2", "property": "plasma frequency and Fermi velocity", "method": {"name": "r²SCAN", "program": "Our DFT code and BoltzTraP2 26.3.1", "known_error": "In our tests on 28 metals, its plasma frequencies missed the measured ones by 13% in the median and were mostly too high, most of all in the magnets Fe and FeSn, at 1.7 and 2.6 times the measured."}, "notes": ["BoltzTraP2 interpolated the bands from 504 irreducible k-points. The sums over the Fermi surface are at 300 K, without spin–orbit coupling. The plasma frequency is Drude's, unscreened. All electrons are taken to have one mean free path λ, which isn't calculated. Correlations that make electrons heavier are left out."], "structure": {"cell": {"a": 3.998, "b": 4.197, "c": 10.755}, "sites": [["Y", "1a", 0, 0, 0], ["Y", "1b", 0, 0.5, 0.4867], ["Y", "1c", 0.5, 0, 0.7125], ["Y", "1d", 0.5, 0.5, 0.2175], ["Ir", "1a", 0, 0, 0.274], ["Ge", "1b", 0, 0.5, 0.7687], ["Ge", "1c", 0.5, 0, 0.4322], ["Ge", "1d", 0.5, 0.5, 0.9305]], "relaxed_in": "r²SCAN", "starting_structure": "a calculated one from the Alexandria database"}, "values": {"plasma_frequency_eV": 2.69, "rms_fermi_velocity_1e5_m_per_s": 3.14, "resistivity_times_mean_free_path_1e-16_ohm_m2": 23.6, "lowest_plasma_frequency_eV": 1.5, "highest_plasma_frequency_eV": 3.61, "resistivity_times_mean_free_path_along_best_axis_1e-16_ohm_m2": 14.8, "resistivity_times_mean_free_path_along_worst_axis_1e-16_ohm_m2": 59.0}, "ground_state": {"method": "r²SCAN", "program": "our DFT code", "energy_above_hull_meV_per_atom": 64, "magnetic_order": "none"}, "repeats": [{"of": "a sum over the Fermi surface", "report": ["Fermi surface at 300 K, on the structure that our DFT code relaxed, by BoltzTraP2 on VASP's bands in r²SCAN without spin–orbit coupling.", "The plasma frequency is 3.61 eV along a, 2.54 along b and 1.49 along c, with a root mean square of 2.69. The root-mean-square velocity is 3.14 × 10⁵ m/s. On its own k-mesh and at 300 K, this sum has 0.63 states per eV and atom at the Fermi level.", "With one mean free path for all electrons, the resistivity times that path is 14.8 × 10⁻¹⁶ Ω m² along a, 23.6 along b and 59.9 along c, with a harmonic mean of 23.7.", "Each run chooses its own uniform k-mesh, which here has 3,060 points, so part of any difference from another run may be the mesh's."], "run_times": {"this_calculation": ["BoltzTraP2, band interpolation and Boltzmann transport, 3 runs (8 atoms, 6 bands): from 4 s (82 irreducible k-points) to 5 s (504 irreducible k-points) on 4 vCPUs (AMD EPYC), summing to 13 s."]}}], "notes_on_the_results": {"notes": ["The plasma frequency is 3.61 eV along a, 2.53 along b and 1.50 along c, with a root mean square of 2.69. On their own k-mesh, these sums have 0.64 states per eV and atom at the Fermi level.", "The resistivity times λ is 14.8 × 10⁻¹⁶ Ω m² along a, 23.5 along b and 59.0 along c, with a harmonic mean of 23.6."]}, "run_times": {"this_property": ["Our DFT code, r²SCAN single point with band energies (8 atoms, 240 k-points, bands at 82 k-points): 24 s on 4 vCPUs (AMD EPYC).", "Our DFT code, r²SCAN single point with band energies, 4 runs (8 atoms, 240 k-points): from 9 s (bands at 210 k-points) to 19 s (bands at 504 k-points) on 16 vCPUs (AMD EPYC), summing to 64 s.", "BoltzTraP2, band interpolation and Boltzmann transport, 3 runs (8 atoms, 6 bands): from 4 s (82 irreducible k-points) to 5 s (504 irreducible k-points) on 4 vCPUs (AMD EPYC), summing to 13 s.", "Together these used 20 vCPU-minutes."]}}